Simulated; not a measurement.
{"formula": "Li2ScIrO6", "space_group": "P2_1/c", "property": "Mössbauer parameters", "of": {"nucleus": "193Ir"}, "method": {"name": "r²SCAN", "program": "dft", "known_error": "These runs use the DFT code's usual PAW data, as the ground state did."}, "notes": ["The hyperfine field rests on the calculated magnetic order, leaves out its orbital and dipolar parts, which can be as large, and isn't given as a value. It has hardly been tested at this nucleus, and may be several times off.", "Spin–orbit coupling is left out, which can move the gradients at and beside Ir. In our tests it moved some heavy elements' by next to nothing, and Bi's in Bi₂Se₃ by over half.", "The gradients are those of the magnetic state, whose order, uneven filling of the orbitals or slight distortion can give a site a gradient or an asymmetry that the structure's symmetry forbids.", "The gradient at Ir depends on how its open d shell is filled, which spin–orbit coupling, left out here, can change. In our tests on four salts of Fe with nearly degenerate d orbitals, the splittings were mostly 1.6 to 3 times too large.", "Where the asymmetry is near 1, the signs and Vzz's axis say little.", "The remaining notes are on the crystal's structure and ground state.", "Without a U, r²SCAN can turn an insulating oxide or halide with moments into a metal.", "The magnetic orders were compared without spin–orbit coupling, which is strong on Ir, and can change which is lowest.", "r²SCAN can give a metal moments that are too large, or that the real one lacks, and can choose the wrong order."], "values": {"sites": {"Ir": {"isomer_shift_mm_per_s": 1.51, "quadrupole_splitting_mm_per_s": 1.92, "Vzz_1e21_V_per_m2": 11.0, "asymmetry": 0.92, "Vzz_axis": "at 51° to its shortest bond (to O)", "contact_hyperfine_field_T": null}}}, "structure": {"cell": {"a": 5.154, "b": 5.293, "c": 9.072, "beta": 124.32}, "sites": [["Li", "4e", 0.2384, 0.0288, 0.7466], ["Sc", "2a", 0, 0, 0], ["Ir", "2d", 0.5, 0, 0.5], ["O", "4e", 0.1452, 0.0538, 0.2627], ["O", "4e", 0.2475, 0.6661, 0.0594], ["O", "4e", 0.4121, 0.1907, 0.0664]], "relaxed_in": "r²SCAN", "starting_structure": "a calculated one from the Alexandria database"}, "ground_state": {"method": "r²SCAN", "program": "dft", "energy_above_hull_meV_per_atom": 84, "magnetic_order": "antiferromagnetic"}, "notes_on_the_results": {"notes": ["The parameters are for atoms at rest. Velocities are for the γ ray of 73 keV. The splitting has the sign of eQVzz, for the ground level's tabulated quadrupole moment Q of +751 mb (Stone, IAEA, INDC(NDS)-0833, 2021).", "At Ir the calculation gives a contact hyperfine field of size 56.3 T.", "By Löwdin's projections in the DFT code, Ir's d orbitals hold 6.44 electrons, and dxy + dx²−y² − (dxz + dyz)/2 − dz² is +0.08, with z along the axis of Vzz. These counts move charge from anions to cations, so they compare only between sites with like neighbours, and to about 0.03 electron. A positive imbalance makes Vzz more positive, but uneven p orbitals, which aren't counted, often outweigh it.", "The isomer shift is against Ir metal, from the density at the nucleus by a straight line that is fitted to the measured shifts of 7 sites. So few sites make the known error itself unsure, and five of them are complex ions, which we calculated in salts of our own choice."]}, "run_times": {"this_property": ["r²SCAN single point with electric field gradients (40 atoms, 250 k-points, spin-polarised): 90 s on 16 vCPUs (Intel Xeon).", "r²SCAN single point with electric field gradients on a coarser k-mesh as a check (40 atoms, 120 k-points, spin-polarised): 82 s on 16 vCPUs (Intel Xeon).", "r²SCAN single point (40 atoms, 240 k-points, spin-polarised): 2.1 min on 16 vCPUs (Intel Xeon).", "Together these used 79 vCPU-minutes."]}}